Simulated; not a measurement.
{"formula": "Sn2O3", "space_group": "R-3", "property": "lattice thermal conductivity", "of": {"temperature_K": 300}, "method": {"name": "the phonons' Boltzmann equation with three-phonon, four-phonon and isotope scattering, and wave-like tunnelling between branches, on forces from r²SCAN+rVV10", "program": "The DFT code, phono3py 4.13 and FourPhonon 1.3, with our own scripts for the force constants", "known_error": "In our test of r²SCAN+rVV10 near 300 K on 14 crystals of layers or chains, and none of molecules, it was typically a factor of 1.4 from the measured value, and mostly too high."}, "notes": ["The conductivity is a mean over directions, for the perfect lattice as it is at 0 K, whether or not that survives to this temperature.", "The force constants were fitted to the forces in 142 randomly displaced supercells, with Born charges found by perturbation theory with r²SCAN.", "The strongest bonds set the cubic forces' share, which says little of a loosely held atom.", "The carriers' medians are weighted by the heat that each mode carries, and that of the free path needn't be the product of the other two. These medians follow whichever modes still carry the heat, so more scattering can raise them.", "Branches are counted from the lowest at each wavevector.", "The phonons' mesh has 1,089 wavevectors, and a listed mode's share of the heat is that of all its equivalent wavevectors together. The modes nearest Γ also stand for the longer waves that the mesh misses, so their shares, and those of the lowest frequencies, depend on the mesh.", "Tunnelling between branches is in the conductivity, and is left out of the shares of the heat and of the medians.", "The grains' walls are taken to scatter every phonon.", "An element's sites are numbered in the order in which the structure lists them.", "Wavevectors q are in the reciprocal axes of the conventional cell.", "The values leave out spin–orbit coupling.", "The remaining notes are on the crystal's structure and ground state.", "The gap in r²SCAN+rVV10 is typically 20 to 30% too narrow, by our tests."], "caution": "Some of these results are doubtful; see the notes after them.", "values": {"conductivity_W_per_m_K": 20, "conductivity_by_axis_W_per_m_K": null, "isotopically_pure_conductivity_W_per_m_K": 20, "conductivity_in_100_nm_grains_W_per_m_K": 7.2, "frequency_below_which_heat_is_carried_in_100_nm_grains_cm-1": {"50%": 61, "90%": 151}, "percent_of_heat_by_the_lowest_three_branches_in_100_nm_grains": 80, "lattice_thermal_diffusivity_mm2_per_s": 10, "isochoric_heat_capacity_MJ_per_m3_K": 1.95, "heat_carriers": {"median_free_path_nm": 190, "median_speed_km_per_s": 2.9, "median_lifetime_ps": 62, "percent_of_heat_capacity_that_carries_half_the_heat": 1.0}, "frequency_below_which_heat_is_carried_cm-1": {"50%": 39, "90%": 95}, "percent_of_heat_by_frequency_cm-1": {"0 to 40": 53, "40 to 60": 16, "60 to 80": 12, "80 to 100": 9, "100 to 120": 4, "120 to 140": 1, "over 140": 5}, "percent_of_heat_by_branch": {"1": 18, "2": 29, "3": 45, "4": 2, "5": 0, "6": 1, "7 to 30": 5}, "modes_that_carry_the_most_heat": [{"branch": 3, "at": "q = (1/11, 0, 0)", "equivalent_wavevectors": 6, "frequency_cm-1": 34, "speed_km_per_s": 5.1, "lifetime_ps": 170, "percent_of_heat": 6.7}, {"branch": 3, "at": "q = (1/11, 0, 1/3)", "equivalent_wavevectors": 6, "frequency_cm-1": 36, "speed_km_per_s": 4.9, "lifetime_ps": 160, "percent_of_heat": 4.7}, {"branch": 3, "at": "q = (0, 1/11, 1/3)", "equivalent_wavevectors": 6, "frequency_cm-1": 35, "speed_km_per_s": 4.9, "lifetime_ps": 140, "percent_of_heat": 4.1}, {"branch": 2, "at": "q = (1/11, 0, 0)", "equivalent_wavevectors": 6, "frequency_cm-1": 20, "speed_km_per_s": 3.0, "lifetime_ps": 240, "percent_of_heat": 3.3}, {"branch": 2, "at": "q = (0, 1/11, 1/3)", "equivalent_wavevectors": 6, "frequency_cm-1": 22, "speed_km_per_s": 2.9, "lifetime_ps": 230, "percent_of_heat": 2.3}, {"branch": 3, "at": "q = (1/11, 0, 2/3)", "equivalent_wavevectors": 6, "frequency_cm-1": 38, "speed_km_per_s": 4.5, "lifetime_ps": 100, "percent_of_heat": 2.0}, {"branch": 3, "at": "q = (0, 1/11, 2/3)", "equivalent_wavevectors": 6, "frequency_cm-1": 37, "speed_km_per_s": 4.5, "lifetime_ps": 100, "percent_of_heat": 1.9}, {"branch": 2, "at": "q = (1/11, 0, 1/3)", "equivalent_wavevectors": 6, "frequency_cm-1": 21, "speed_km_per_s": 2.9, "lifetime_ps": 190, "percent_of_heat": 1.9}], "heat_capacity_weighted_anharmonic_linewidth_percent_of_frequency": 1.1, "cubic_forces_at_classical_thermal_displacements_percent_of_harmonic": 16, "four_phonon_percent_of_heat_carrying_phonons_scattering": 4, "tunnelling_percent_of_conductivity": 1}, "structure": {"cell": {"a": 5.314, "c": 20.602}, "sites": [["Sn", "6c", 0, 0, 0.1072], ["Sn", "6c", 0, 0, 0.3331], ["O", "18f", 0.0009, 0.3472, 0.0541]], "relaxed_in": "r²SCAN+rVV10", "starting_structure": "a calculated one from the Open Quantum Materials Database"}, "ground_state": {"method": "r²SCAN+rVV10", "program": "dft", "energy_above_hull_meV_per_atom": 85, "magnetic_order": "none"}, "notes_on_the_results": {"notes": ["The values by direction aren't settled, since the mesh of phonons is too coarse for them.", "The conductivity would be 5% higher without four-phonon scattering, and 9% lower in the relaxation-time approximation.", "Our own correction for the longest sound waves, which phono3py's mesh samples poorly, gives 12% of the conductivity.", "By the fitted force constants, the lowest optical mode at Γ is 117 cm⁻¹, moving the atoms mostly perpendicular to c, with 97% of its kinetic energy on Sn (95% on Sn1); and the lowest mode of the waves that double the cell, at q = (0, 0, 3/2), is 22 cm⁻¹, moving the atoms mostly perpendicular to c, with 83% of its kinetic energy on Sn (43% on Sn2 and 40% on Sn1) and 17% on O. Under 40 cm⁻¹ the fit can be off by tens of cm⁻¹, and can hide a weak instability.", "A separate calculation of its harmonic spectrum, by frozen waves, found no imaginary mode at its own wavevectors.", "The remaining notes are on the crystal's structure and ground state.", "Only estimates put some other structures of this formula higher, so one may still be lower. They rest partly on a stored DFT result in the DFT code's r²SCAN, shifted by a fit to the scale of the DFT code's r²SCAN+rVV10, and partly on a structure that a learned potential relaxed, and DFT didn't."]}, "run_times": {"this_property": ["Drawing of randomly displaced supercells: 1 s on 4 vCPUs (Intel Xeon).", "r²SCAN+rVV10 single point, 138 runs: from 6 s (30 atoms, 2×2×2 k-mesh) to 63 s (50 atoms, 12 k-points) on 4 vCPUs, summing to 59 min.", "r²SCAN+rVV10 single point, 8 runs: from 4 s (40 atoms, 2×2×2 k-mesh) to 13 s (50 atoms, 6 k-points) on 16 vCPUs, summing to 67 s.", "r²SCAN DFPT permittivity and Born charges with their ground state (10 atoms, 81 k-points, further k-points of its own for the field's response): 30 s on 4 vCPUs (Intel Xeon Platinum 8259CL).", "phono3py and FourPhonon, phonon Boltzmann transport with three-phonon scattering and randomly sampled four-phonon processes, after a fit of force constants to given forces (10 atoms, 1,089 three-phonon q-points): 3.5 min on 16 vCPUs (Intel Xeon).", "Together these used 5.2 vCPU-hours."]}}